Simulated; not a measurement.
{"formula": "EuGa2Se2S2", "space_group": "Cccm", "property": "orbital make-up of the electronic states", "method": {"name": "r²SCAN+rVV10, with Löwdin's projections of the states", "program": "our DFT code", "known_error": "In our tests on 61 crystals, our DFT code and VASP agreed within 0.05 eV on a centre and 1 point on a share nine times in ten, but another choice of orbitals often changes a share by 10 to 60% of itself, and typically moves a centre by 0.1 eV, or by 0.3 for an early metal's d and 0.7 for a metal's p."}, "notes": ["Our DFT code projects the states on free atoms' orbitals, made orthogonal by Löwdin's method, and our own script averages over energy, so counts and shares are approximate.", "A shell's centre is the mean energy of the middle 80% of its filled states, over all its element's atoms, and its marks are the means around their 10% and 90% points. Its count includes its share of the bonds, so a formally empty shell has one too.", "Energies are from the valence-band top, and states are counted down to −12 eV, or −17 for Eu 5d, Ga 4s, Ga 4p, Se 4p and S 3p. A shell may have gaps between its marks, so its centre is a mean and needn't be a level. Weight in a distant band can pull a mark far out, and the centre too.", "The shares of the highest filled and the lowest empty state are means over any states that are degenerate with them. Those within 0.3 eV can differ, since a flatter band nearby can outweigh that state.", "The rest of the states lies in shells that aren't named, such as most elements' outer s, or in no orbital, as between the atoms. Most metals' empty p shells aren't projected on, so their neighbours' counts and shares take in part of that weight.", "The d shell of Eu is wide enough to take in part of the neighbours' states, so its weight in the filled states can be too high.", "These states are calculated without spin–orbit coupling, which would split Eu 4f and Se 4p.", "The remaining notes are on the crystal's structure and ground state.", "r²SCAN can make the volume of a compound of divalent Eu 5% too small.", "r²SCAN puts europium's filled 4f states too high, so the real gap may be much wider than r²SCAN's.", "r²SCAN+rVV10 can choose the wrong magnetic order, or give one to a crystal that really has none."], "caution": "The crystal's structure or ground state is in some doubt; see the notes after the results.", "values": {"filled_shells": {"Eu 5d": {"electrons_per_atom": 1.2, "centre_eV": null, "lower_mark_eV": null, "upper_mark_eV": -3.0}, "Eu 4f": {"electrons_per_atom": 7.0, "centre_eV": -0.06, "lower_mark_eV": -0.1, "upper_mark_eV": 0.0}, "Ga 4s": {"electrons_per_atom": 1.0, "centre_eV": -8.9, "lower_mark_eV": -15.3, "upper_mark_eV": -5.8}, "Ga 4p": {"electrons_per_atom": 1.6, "centre_eV": null, "lower_mark_eV": null, "upper_mark_eV": -3.6}, "Se 4p": {"electrons_per_atom": 4.5, "centre_eV": -4.08, "lower_mark_eV": -7.0, "upper_mark_eV": -2.8}, "S 3p": {"electrons_per_atom": 4.6, "centre_eV": -4.34, "lower_mark_eV": -7.1, "upper_mark_eV": -2.9}}, "shares_within_0.3_eV_of_the_valence_band_top_percent": {"Eu 4f": 98}, "shares_within_0.3_eV_of_the_conduction_band_bottom_percent": {"Ga 4s": 45, "Eu 5d": 22, "S 3p": 13, "Se 4p": 12, "Ga 4p": 2, "Eu 4f": 1, "the rest": 5}, "shares_of_the_highest_filled_state_percent": {"Eu 4f": 96, "S 3p": 2, "Se 4p": 2}, "shares_of_the_lowest_empty_state_percent": {"Ga 4s": 48, "Eu 5d": 24, "S 3p": 14, "Se 4p": 10, "the rest": 4}}, "structure": {"cell": {"a": 6.154, "b": 10.471, "c": 10.572}, "sites": [["Eu", "4a", 0, 0, 0.25], ["Ga", "8l", 0.0061, 0.2648, 0], ["Se", "8k", 0.25, 0.25, 0.3274], ["S", "8l", 0.2276, 0.0846, 0]], "relaxed_in": "r²SCAN+rVV10", "starting_structure": "a calculated one, made by putting other elements into a structure from the Materials Project or the Crystallography Open Database and relaxing it with the learned potential PET-OMat"}, "ground_state": {"method": "r²SCAN+rVV10", "program": "our DFT code", "energy_above_hull_meV_per_atom": 17, "magnetic_order": "antiferromagnetic", "kind_of_order_is_decided_in_this_method": false}, "notes_on_the_results": {"notes": ["Part of Eu 5d lies far down, among the s bands, which pull its lower mark down to −14.5 eV, and can pull its centre too, which comes out at −6.01 eV, so neither is given as a value.", "Part of Ga 4p lies far down, among the s bands, which pull its lower mark down to −14.6 eV, and can pull its centre too, which comes out at −7.73 eV, so neither is given as a value.", "The remaining notes are on the crystal's structure and ground state.", "The magnetic order is undecided, since the lowest states are too close to rank with confidence.", "The gap depends on the order: in r²SCAN+rVV10 and on the same k-points, another state, with a net moment of 7.0 μB per formula unit, has a gap that is 0.07 eV narrower."]}, "run_times": {"this_property": ["Our DFT code, r²SCAN+rVV10 single point with density of states (28 atoms, 45 k-points, 324-point k-mesh for the density of states, spin-polarised): 3.5 min on 16 vCPUs (Intel Xeon)."]}}